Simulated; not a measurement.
{"formula": "TiV2Re3", "space_group": "P4/mmm", "property": "optical response and colour of a metal", "method": {"name": "r²SCAN", "program": "dft", "known_error": "In our tests on 21 metals, its reflectance near 633 nm missed the measured one by 4 percentage points in the median, but by 19 to 28 in copper, TiN and AuAl₂, and in an earlier test by 38 in VN."}, "notes": ["The spectrum is that of independent particles, without local fields or spin–orbit coupling. The free electrons' damping isn't calculated, but taken as 0.1 eV. The transitions between bands are smeared by 0.1 eV, and their lifetimes, which would smooth peaks and dips, are left out.", "A reflectance is a flat surface's at normal incidence, and the colour is that of its mirror reflection in daylight. They and ε are means over polarisations. The film is free-standing and has that mean ε, and the sunlight is AM1.5G. The sphere is far smaller than the wavelength, and a value for a range is a mean over photon energy. The dip is the lowest clear local minimum from 390 to 750 nm, and its place is only rough.", "The lowest plasmon is taken as the first energy at which ε₁ rises through zero with an ε₂ under 2, or under 5 if that zero is sharp. The strongest peak of energy loss can lie far higher. Over 8 eV ε₁ often grazes zero, so the plasmon can be many eV wide, and another zero could have counted. Its energy hasn't been tested against measurement."], "values": {"unscreened_plasma_energy_of_free_electrons_eV": 5.96, "least_unscreened_plasma_energy_over_polarisations_eV": 5.72, "polarisation_of_plasmon_and_onset": "none, as they are those of the mean ε", "lowest_plasmon_eV": 12.69, "interband_onset_eV": null, "reflectance_percent": {"450 nm": 53, "550 nm": 54, "633 nm": 54, "650 nm": 55}, "permittivity_at_633_nm": {"ε1": 4.1, "ε2": 24}, "dip_in_reflectance": {"wavelength_nm": 390, "reflectance_percent": 51}, "interband_ε2": {"0.5 eV": 24, "0.75 eV": 18, "1 eV": 32, "1.25 eV": 42, "1.5 eV": 37, "2 eV": 24, "3 eV": 22, "5 eV": 17}, "colour_CIELAB": {"L*": 78, "a*": 0, "b*": 1, "C*": 1}, "sunlight_absorbed_by_an_opaque_piece_percent": 39, "daylight_through_a_10_nm_film_percent": 18, "width_of_hyperbolic_range_eV": 0.0, "absorption_of_a_small_sphere_in_water_um2_per_um3": {"400 to 700 nm": 9.7, "700 to 1350 nm": 3.9}, "mean_interband_ε2_from_800_to_2500_nm": 31}, "structure": {"cell": {"a": 3.044, "c": 9.18}, "sites": [["Ti", "1a", 0, 0, 0], ["V", "2g", 0, 0, 0.335], ["Re", "1d", 0.5, 0.5, 0.5], ["Re", "2h", 0.5, 0.5, 0.1746]], "relaxed_in": "r²SCAN", "starting_structure": "a calculated one from the Open Quantum Materials Database"}, "ground_state": {"method": "r²SCAN", "program": "dft", "energy_above_hull_meV_per_atom": 0, "magnetic_order": "none"}, "notes_on_the_results": {"notes": ["The free electrons' plasma energy is 5.96 eV (6.1 across c and 5.7 along c). The mean ε₁ first rises through zero at 0.92 eV, but with an ε₂ of 31 that is too damped to count as a plasmon. The lowest zero that is sharp, or has little loss, is the plasmon at 12.69 eV.", "Up to 8 eV, the mean ε₂ of the transitions between bands has local peaks of 42 at 1.3 eV and 32 at 4.0 eV. It is already over 1 at 0.3 eV, the lowest energy that is looked at, so no onset is given. A clear window, in which it stays under 1 just above the plasmon, is looked for only where the plasmon lies under 5 eV.", "The absorption of a small sphere of it in water has no strong, clear peak between 0.5 and 5 eV, but rises to 29 μm² per μm³ by 5 eV. The sphere's plasmon needs ε₁ near −3.5 and a small ε₂.", "From 1.66 eV to 1.83 eV, ε₁ is negative for one polarisation and positive for another. But to count as hyperbolic it has to be larger in size than ε₂ in both, and no such range is 0.05 eV wide. Within that stretch it comes nearest at 1.77 eV, where ε is −2.1 + 25i across c and 2.2 + 28i along c."]}, "run_times": {"this_property": ["r²SCAN single point with independent-particle optics (6 atoms, 726 k-points, 363-point k-mesh for the optics, 99 bands, k·p interpolation between the k-points): 66 s on 4 vCPUs (Intel Xeon)."]}}